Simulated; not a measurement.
{"title": "On CuCl₂(001), one Cu atom takes 1 DME", "sort": "ligand addition", "process": "A model of a step in thermal atomic layer etching. Materials and reagents are varied systematically, so this pair needn't be a known or workable etch.", "surface": "CuCl₂(001). The reacting atom is one of the top Cu atoms, chosen for its low coordination. It starts with 4 Cl as neighbours, of which no Cl is terminal.", "notation": "Each energy is that of its equation's right side less the left, so it's negative where energy is released. What isn't in square brackets is a gas. DME is 1,2-dimethoxyethane.", "series": [{"series": "On chlorides, heavier halides and chlorinated surfaces, a metal atom takes 1 DME", "what_changes": "the surface", "here": "CuCl₂(001)"}, {"series": "On CuCl₂(001), one Cu atom takes 1 of a neutral base", "what_changes": "the ligand", "here": "DME"}], "method": {"slab": "The slab was cut from the crystal, at r²SCAN+rVV10's lattice, as a stoichiometric and nonpolar one whose ending the learned potential PET-MAD chose. Both its sides were relaxed in r²SCAN+rVV10 before its lowest atoms were held. Its ions start in high spin, all parallel. The searches for lower electronic states keep that order, and no Hubbard U is used. For this record DFT relaxed all but the 30 held atoms of the slab's 90 (Cu₃₀Cl₆₀), in a periodic cell of 13.04 by 13.04 Å at 101° (1.67 nm²) that is 27.5 Å high.", "dft": "Plane-wave PAW DFT in our DFT code, with a cutoff of 570 eV (around which the plane waves fade out), the Γ point alone, Gaussian smearing of 0.02 eV and a dipole correction. Each gas is one molecule in a box, at the same cutoff. Structures were converged on r²SCAN+rVV10's own forces, to 0.03 eV/Å unless a doubt says otherwise, by our optimiser, in which a learned potential only chooses the next point. Each energy is then a single point with a search for lower electronic states, magnetic ones included. The values in HSE06-D3(BJ), rev-vdW-DF2 and RPBE are such single points on r²SCAN+rVV10's structures, and not those methods' own minima or saddles. RPBE has no dispersion term, so can put a state that dispersion binds, as it does a large adsorbed molecule, far too high.", "search": "Each changed surface was searched with the potential PET-MAD-S 1.6, learned from r²SCAN without spin, with D3(BJ) added, in 144 to 480 relaxations from random starts, short hot dynamics, ligands placed anew and hops of anions. The lowest forms were then annealed and ranked again by a second learned potential, for further starts. Only forms in which every ligand is whole and bonded to the reacting atom, and no other metal atom has moved by over 1.6 Å, were counted. Those counts include a deeper search, from new starts and with more moves of anions, for the surface without its Cu atom and 2 Cl. The vacancy was also searched without the limit on moves, which gained 0.1 eV at most. More starts were then made from these states' forms and their relatives' (with other ligands, or more or fewer, on this slab or a like one), and most were first relaxed and ranked with a second learned potential. Such a start led DFT to the given form of [the surface with 1 DME on its Cu atom]. This record's counts and times leave out that ranking, and the starts that weren't kept. Molecules' shapes and spins were searched with the learned potential OrbMol-v2. DFT relaxed the lowest one or few of each, and its own lowest is given. A lower form may exist.", "crystal": "The bulk crystal is CuCl₂ in the space group C2/m, relaxed in r²SCAN+rVV10, with a 7×7×4 mesh of k-points. It starts as a ferromagnet, and its largest moment in μB ends at 0.7 in HSE06-D3(BJ), 0.5 in RPBE, 0.5 in rev-vdW-DF2 and 0.6 in r²SCAN+rVV10."}, "known_errors": ["This sort of step hasn't been checked against measurements on surfaces.", "A search with twice the effort and another seed led DFT to a form of one of the changed surfaces over 0.1 eV lower in 11 of 46 repeated cases (by up to 1.33 eV). Those repeats were made without any deeper search. On halides, slabs with 1.5 to 2.1 times the atoms changed 12 cases' energies by 0.076 eV on average (2.1% of their mean size), and by at most 0.22. VASP, on the same structures and where it found the same total moments, changed 26 cases' energies by 0.035 eV on average (1.3% of their mean size), and by at most 0.18. A finer k-mesh changed 24 cases' energies by 0.007 eV on average (0.2% of their mean size), and by at most 0.08.", "With two or more ligands on the atom, one search alone can miss a far lower form. ", "Molecules and crystals passed our check of the changes between like cases, against measured or tabulated enthalpies, which include the vibrations that these energies lack. r²SCAN+rVV10's mean errors, with their shares of the enthalpies' mean size, were 0.17 eV (5%) for 19 sublimations of halides, 0.10 eV (9%) for 13 gaseous dimers and adducts, 0.31 eV (33%) for 9 gas reactions that each exchange two to four F for Cl (half of it from InF₃ alone) and 0.33 eV (35%) for 4 reactions that form gaseous acetylacetonates. In the first two groups its values mostly lie above the enthalpies. On r²SCAN+rVV10's structures the four shares were 4, 8, 50 and 52% in HSE06-D3(BJ); 11, 10, 39 and 46% in rev-vdW-DF2; 43, 42, 41 and 53% in RPBE; 4, 5, 35 and 24% in ωB97M-V.", "Energies are electronic ones, extrapolated to no smearing, with no zero-point, thermal or entropy terms and no spin–orbit coupling. They hold for this slab and coverage, and the slab's size wasn't varied for this case.", "These are differences between minima. No barrier was calculated, nor any decomposition of the ligands, and each gas is the one written molecule, though some would condense or form larger ones."], "values": [{"quantity": "energy to take up the last ligand", "definition": "[the starting surface] + DME → [the surface with 1 DME on its Cu atom]", "eV": {"r²SCAN+rVV10": 0.1, "HSE06-D3(BJ)": 0.23, "rev-vdW-DF2": 0.12, "RPBE": 0.91}, "agreement": "The 3 methods with dispersion agree on the sign, and span 0.13 eV. RPBE, without dispersion, has the same sign as r²SCAN+rVV10."}, {"quantity": "energy for the atom to leave with its ligands", "definition": "[the surface with 1 DME on its Cu atom] → [the surface without its Cu atom and 2 Cl] + CuCl₂(DME)", "eV": {"r²SCAN+rVV10": 2.29, "HSE06-D3(BJ)": 2.34, "rev-vdW-DF2": 1.9, "RPBE": 0.11}, "agreement": "The 3 methods with dispersion agree on the sign, and span 0.44 eV, or 19% of r²SCAN+rVV10's value. RPBE, without dispersion, has the same sign as r²SCAN+rVV10."}, {"quantity": "energy for the atom to leave as its plain halide", "definition": "[the starting surface] → [the surface without its Cu atom and 2 Cl] + CuCl₂", "eV": {"r²SCAN+rVV10": 3.57, "HSE06-D3(BJ)": 3.71, "rev-vdW-DF2": 2.79, "RPBE": 1.26}, "agreement": "The 3 methods with dispersion agree on the sign, and span 0.92 eV, or 26% of r²SCAN+rVV10's value. RPBE, without dispersion, has the same sign as r²SCAN+rVV10."}, {"quantity": "energy of the whole removal from this site", "definition": "[the starting surface] + DME → [the surface without its Cu atom and 2 Cl] + CuCl₂(DME)", "eV": {"r²SCAN+rVV10": 2.39, "HSE06-D3(BJ)": 2.57, "rev-vdW-DF2": 2.02, "RPBE": 1.02}, "agreement": "The 3 methods with dispersion agree on the sign, and span 0.55 eV, or 23% of r²SCAN+rVV10's value. RPBE, without dispersion, has the same sign as r²SCAN+rVV10."}, {"quantity": "energy of the whole removal from the bulk crystal", "definition": "[one Cu atom's share of the bulk crystal] + DME → CuCl₂(DME)", "eV": {"r²SCAN+rVV10": 0.83, "HSE06-D3(BJ)": 0.98, "rev-vdW-DF2": 0.79, "RPBE": 0.3}, "agreement": "The 3 methods with dispersion agree on the sign, and span 0.19 eV, or 23% of r²SCAN+rVV10's value. RPBE, without dispersion, has the same sign as r²SCAN+rVV10."}], "notes": ["In 4 of the slabs the program warned of a lower magnetic state than the order that is kept.", "In the search for the surface with 1 DME on its Cu atom, the learned potential met a form 0.60 eV below the given one, in which a ligand was no longer bonded to the reacting atom, and which DFT didn't calculate. That form was passed over, so the state may be metastable.", "In RPBE and rev-vdW-DF2 a slab has next to no gap where r²SCAN+rVV10 gives it one, so those values are less sure.", "HSE06-D3(BJ)'s values are less sure, since the program warned of the surface with 1 DME on its Cu atom and the surface without its Cu atom and 2 Cl (lower energy magnetic state).", "rev-vdW-DF2's values are less sure, since the program warned of the starting surface, the surface with 1 DME on its Cu atom, the surface without its Cu atom and 2 Cl and CuCl₂ (lower energy magnetic state, fractionally occupied shell).", "RPBE's values are less sure, since the program warned of the starting surface, the surface with 1 DME on its Cu atom, the surface without its Cu atom and 2 Cl and CuCl₂ (lower energy magnetic state, changed orbitals)."], "states": {"about": "All of these are r²SCAN+rVV10's, unless a key names another method. An atom's number is its place in the cell, and a bonded neighbour is any atom within about 1.3 times the sum of the covalent radii. Atoms' moments are Hirshfeld's. A slab's gap and edges are those of the whole thin slab at its k-points, surface states and underside included, so they aren't the material's own. Where a molecule has no bound empty level, its LUMO is a state of its box. The dipole is the whole cell's, and is positive where its positive end is on top. Numbers differ from state to state. Positions are those of the reacting atom, its ligands and their bonded neighbours, or of the atoms around a vacancy, with the vacuum along +z.", "each": [{"state": "the starting surface", "formula": "Cu₃₀Cl₆₀", "bonded_neighbours_Å": {"Cu22": "Cl46 2.28, Cl54 2.28, Cl73 2.28, Cl81 2.28"}, "bonds_that_tie_it_to_the_surface_Å": {"Cu22": [2.28, 2.28, 2.28, 2.28]}, "bader_charges_e": {"Cu22": 1.01}, "moments_muB": {"cell": 30.0, "Cu22": 0.58, "sizes on the other Cu": "0.58 to 0.58"}, "gap_eV": {"r²SCAN+rVV10": 0.87, "HSE06-D3(BJ)": 2.53}, "band_edges_from_the_vacuum_eV": {"r²SCAN+rVV10": {"highest_filled": -7.12, "lowest_empty": -6.25}, "HSE06-D3(BJ)": {"highest_filled": -7.99, "lowest_empty": -5.46}}, "dipole_e_Å": 0.0, "positions_Å": "Cu22 5.84 7.99 13.11; Cl46 7.50 8.77 11.75; Cl54 5.40 6.21 11.75; Cl73 6.27 9.77 14.47; Cl81 4.18 7.21 14.47"}, {"state": "the surface with 1 DME on its Cu atom", "formula": "Cu₃₀C₄H₁₀O₂Cl₆₀", "other_starts_relaxed_by_dft_lie_higher_by_eV": [0.07, 0.09, 0.37, 0.55], "bonded_neighbours_Å": {"Cu22": "O95 2.05, Cl73 2.26, Cl46 2.32, Cl55 2.33, Cl81 2.43"}, "bonds_that_tie_it_to_the_surface_Å": {"Cu22": [2.26, 2.32, 2.33, 2.43]}, "ligands'_bonds_to_metal_atoms_Å": ["DME: O95–Cu22 2.05"], "rise_from_its_starting_place_Å": 1.5, "bader_charges_e": {"Cu22": 1.06, "O91": -1.11, "O95": -1.09, "sum over the ligands": 0.13}, "moments_muB": {"cell": 30.0, "Cu22": 0.6, "sizes on the other Cu": "0.57 to 0.60"}, "gap_eV": {"r²SCAN+rVV10": 0.6, "HSE06-D3(BJ)": 2.27}, "band_edges_from_the_vacuum_eV": {"r²SCAN+rVV10": {"highest_filled": -6.19, "lowest_empty": -5.6}, "HSE06-D3(BJ)": {"highest_filled": -7.1, "lowest_empty": -4.82}}, "dipole_e_Å": 0.86, "positions_Å": "Cu22 6.43 8.12 14.61; Cl46 7.19 8.78 12.51; Cl55 7.86 6.28 14.58; Cl73 6.17 10.32 15.02; Cl81 4.17 7.31 14.26; O91 5.13 5.98 18.49; C92 4.23 5.34 17.61; C93 4.91 7.36 18.62; C94 5.07 8.14 17.33; O95 6.28 7.77 16.62; C96 7.47 8.09 17.36; H97 4.39 5.63 16.57; H98 3.19 5.55 17.89; H99 4.41 4.27 17.70; H100 3.89 7.57 18.98; H101 5.61 7.70 19.39; H102 5.09 9.22 17.54; H103 4.26 7.93 16.64; H104 7.45 9.14 17.66; H105 7.53 7.44 18.23; H106 8.32 7.90 16.72"}, {"state": "DME", "formula": "C₄H₁₀O₂", "bader_charges_e": {"O5": -1.12}}, {"state": "the surface without its Cu atom and 2 Cl", "formula": "Cu₂₉Cl₅₈", "other_starts_relaxed_by_dft_lie_higher_by_eV": [0.18, 0.59], "bonded_neighbours_Å": {"Cl53": "Cu24 2.13, Cu10 2.65", "Cl45": "Cu18 2.13, Cu6 2.65", "Cu24": "Cl53 2.13, Cl84 2.23, Cl61 2.26, Cl81 2.55", "Cu18": "Cl45 2.13, Cl69 2.23, Cl39 2.26, Cl70 2.55", "Cu10": "Cl54 2.27, Cl51 2.28, Cl62 2.29, Cl59 2.32, Cl53 2.65", "Cu6": "Cl54 2.27, Cl51 2.28, Cl46 2.29, Cl43 2.32, Cl45 2.65"}, "moments_muB": {"cell": 29.0, "sizes on the other Cu": "0.57 to 0.59"}, "gap_eV": {"r²SCAN+rVV10": 0.5, "HSE06-D3(BJ)": 2.05}, "dipole_e_Å": 0.07, "positions_Å": "Cu6 9.26 7.32 13.03; Cu10 7.19 4.78 13.03; Cu18 7.91 10.75 12.78; Cu24 3.55 5.42 12.78; Cl45 7.45 8.87 11.88; Cl53 5.30 6.25 11.88"}, {"state": "CuCl₂(DME)", "formula": "CuC₄H₁₀O₂Cl₂", "other_starts_relaxed_by_dft_lie_higher_by_eV": [0.05], "bonded_neighbours_Å": {"Cu1": "Cl2 2.12, Cl3 2.12, O4 2.15, O8 2.16"}, "bader_charges_e": {"Cu1": 1.06, "Cl2": -0.6, "Cl3": -0.6, "O4": -1.11, "O8": -1.11}, "moments_muB": {"molecule": 1.0, "Cu1": 0.67, "Cl2": 0.12, "Cl3": 0.12}, "homo_lumo_gap_eV": {"r²SCAN+rVV10": 1.1, "HSE06-D3(BJ)": 2.89}, "positions_Å": "Cu1 8.78 7.81 9.10; Cl2 7.63 8.75 10.61; Cl3 9.54 6.14 8.04; O4 10.56 9.02 9.13; C5 11.78 8.36 9.47; C6 10.63 9.71 7.88; C7 9.26 10.27 7.61; O8 8.37 9.16 7.47; C9 7.01 9.57 7.30; H10 11.63 7.89 10.43; H11 12.01 7.59 8.72; H12 12.59 9.09 9.53; H13 10.92 9.00 7.09; H14 11.37 10.51 7.95; H15 8.93 10.91 8.44; H16 9.27 10.85 6.68; H17 6.67 10.13 8.18; H18 6.42 8.66 7.19; H19 6.92 10.18 6.40"}, {"state": "CuCl₂", "formula": "CuCl₂", "bonded_neighbours_Å": {"Cu1": "Cl2 2.03, Cl3 2.03"}, "bader_charges_e": {"Cu1": 0.87, "Cl3": -0.43}, "moments_muB": {"molecule": 1.0, "Cu1": 0.49, "Cl2": 0.26, "Cl3": 0.26}}]}, "run_times": ["r²SCAN+rVV10 relaxation in our DFT code, with the learned potential PET-MAD choosing the steps, 13 runs (87 to 106 atoms): 189 to 710 s each on 16 vCPUs (AMD EPYC, AMD EPYC 9755).", "r²SCAN+rVV10 single point in our DFT code, with a search for lower electronic states, 13 runs (87 to 106 atoms): 120 to 401 s each on 16 vCPUs (AMD EPYC, AMD EPYC 9755).", "search for low forms with the learned potential PET-MAD and D3(BJ), 5 runs (87 to 106 atoms): 1,123 to 1,837 s each on 16 vCPUs (AMD EPYC).", "search for low forms with the learned potential PET-MAD and D3(BJ) (90 atoms): 885 s on 32 vCPUs (Intel Xeon).", "rev-vdW-DF2 single point in our DFT code, with a search for lower electronic states, 4 runs (87 to 106 atoms): 92 to 388 s each on 16 vCPUs (AMD EPYC, AMD EPYC 9755).", "RPBE single point in our DFT code, with a search for lower electronic states, 4 runs (87 to 106 atoms): 75 to 293 s each on 16 vCPUs (AMD EPYC, AMD EPYC 9755).", "HSE06-D3(BJ) single point in our DFT code, with a search for lower electronic states, 3 runs (87 to 90 atoms): 19 to 24 s each on one H200.", "anneals by molecular dynamics, and relaxations with a learned potential, and not DFT, 3 runs (87 to 106 atoms): 73 to 129 s each on one shared H100.", "HSE06-D3(BJ) single point in our DFT code, with a search for lower electronic states (106 atoms): 26 s on one H100.", "search for a molecule's low forms with the learned potential OrbMol-v2, 3 runs (3 to 19 atoms): 11 to 51 s each on 8 vCPUs (AMD EPYC, Intel Xeon).", "r²SCAN+rVV10 relaxation of a molecule in our DFT code, with the learned potential OrbMol-v2 choosing the steps, 4 runs (3 to 19 atoms): 22 to 101 s each on 16 vCPUs (AMD EPYC).", "r²SCAN+rVV10 single point of a molecule in our DFT code, with a search for lower electronic states, 2 runs (3 to 16 atoms): 47 to 78 s each on 8 vCPUs (AMD EPYC).", "rev-vdW-DF2 single point of a molecule in our DFT code, with a search for lower electronic states, 2 runs (3 to 16 atoms): 30 to 66 s each on 8 vCPUs (AMD EPYC).", "RPBE single point of a molecule in our DFT code, with a search for lower electronic states, 2 runs (3 to 16 atoms): 15 to 74 s each on 8 vCPUs (AMD EPYC).", "HSE06-D3(BJ) single point of a molecule in our DFT code, with a search for lower electronic states, 3 runs (3 to 19 atoms): 13 to 20 s each on one H200.", "ωB97M-V single point of a molecule in our DFT code, with a search for lower electronic states, 3 runs (3 to 19 atoms): 19 to 27 s each on one H200.", "r²SCAN+rVV10 single point of a molecule in our DFT code, with a search for lower electronic states, 2 runs (19 atoms): 63 to 69 s each on 16 vCPUs (AMD EPYC).", "rev-vdW-DF2 single point of a molecule in our DFT code, with a search for lower electronic states (19 atoms): 40 s on 16 vCPUs (AMD EPYC).", "RPBE single point of a molecule in our DFT code, with a search for lower electronic states (19 atoms): 26 s on 16 vCPUs (AMD EPYC).", "r²SCAN+rVV10 single point of the bulk crystal in our DFT code, with a search for lower electronic states (3 atoms): 8 s on 16 vCPUs (AMD EPYC).", "rev-vdW-DF2 single point of the bulk crystal in our DFT code, with a search for lower electronic states (3 atoms): 7 s on 16 vCPUs (AMD EPYC).", "RPBE single point of the bulk crystal in our DFT code, with a search for lower electronic states (3 atoms): 7 s on 16 vCPUs (AMD EPYC).", "HSE06-D3(BJ) single point of the bulk crystal in our DFT code, with a search for lower electronic states (3 atoms): 12 s on one H100."]}